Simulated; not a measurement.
{"formula": "RbEuCl3", "space_group": "R3c", "property": "magnetic ground state among collinear orders", "method": {"name": "r²SCAN+rVV10", "program": "dft", "known_error": "On compounds whose moments are Eu's in our tests, it told rightly whether a magnet has a net moment or is an antiferromagnet in 40 of 65, gave a net moment to 25 of the 51 antiferromagnets, and gave moments to all 6 that have no magnetic order."}, "notes": ["The moments are spins alone, and a site's is that within a sphere whose radius is about 0.4 of its atom's shortest bond.", "r²SCAN can make the volume of a compound of divalent Eu 5% too small.", "r²SCAN puts europium's filled 4f states too high, so the real gap may be much wider than r²SCAN's."], "caution": "Some of these results are doubtful; see the notes after them.", "structure": {"cell": {"a": 7.804, "c": 18.766}, "sites": [["Rb", "6a", 0, 0, 0], ["Eu", "6a", 0, 0, 0.2323], ["Cl", "18b", 0.0855, 0.3473, 0.3072]], "relaxed_in": "r²SCAN+rVV10", "starting_structure": "a calculated one from the Open Quantum Materials Database"}, "values": {"magnetic_order": "ferromagnetic", "kind_of_order_is_decided_in_this_method": true, "net_moment_μB_per_formula_unit": 7.0, "magnetisation_T": 0.49, "site_moments_μB": {"Eu": 6.85}, "list_of_orders": [{"order": "parallel spins", "energy_meV_per_magnetic_atom": 0}, {"order": "spins opposed in 1/3 of the Eu–Eu pairs at 5.49 Å", "energy_meV_per_magnetic_atom": 1.1}, {"order": "spins opposed in half of the Eu–Eu pairs at 5.49 Å", "energy_meV_per_magnetic_atom": 1.6}, {"order": "spins opposed in 2/3 of the Eu–Eu pairs at 5.49 Å", "energy_meV_per_magnetic_atom": 2.1}, {"order": "spins opposed in all of the Eu–Eu pairs at 5.49 Å", "energy_meV_per_magnetic_atom": 3.0}]}, "ground_state": {"method": "r²SCAN+rVV10", "program": "dft", "energy_above_hull_meV_per_atom": 53}, "notes_on_the_results": {"notes": ["By their coarse meshes of k-points, the list's energies can be several meV off.", "Another structure of this formula, one built by analogy with a form of RbSrCl₃, in space group Pnma, lies 15 meV per atom below the crystal.", "The pairs that Cl bridges at over 140° are Eu–Cl–Eu at 5.49 Å (151°).", "This is the lowest state found from five collinear starts. The list's distances and energies, per Eu, are from rougher runs with fewer k-points, on the structure relaxed from parallel spins. With the full k-points, and relaxed only where that promised a gain, the best other state lies 1.1 meV per Eu higher."]}}